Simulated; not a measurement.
{"material": "amorphous Sb₃₁Te₆₂Se₇", "family": "infrared chalcogenide glasses", "design": {"base": "Te", "second": "Se", "second_percent": 7, "third": "Sb", "third_percent": 31, "fourth": null, "fourth_percent": 0}, "nominal_atomic_percent": {"Sb": 31.0, "Se": 7.0, "Te": 62.0}, "method": "One cell of this glass, which learned potentials quenched from the melt and DFT then relaxed. One cell's values scatter about the glass's. The melts were cooled under a load, which was chosen to bring six trial glasses near their measured densities. So fast a quench leaves more disorder than a real glass has, and the composition may really crystallise or unmix. The cells were relaxed in r²SCAN+rVV10 at one k-point, without spin, first by VASP and then more tightly by our DFT code, which moved this cell's atoms by up to 0.87 Å. The density, the neighbours, the spectrum and HSE06's levels are our DFT code's, of the cells as it left them. The moduli, the formation energy and any dielectric constant are VASP's, of the cells as VASP had left them. A cell counts as relaxed if no force is over 0.15 eV/Å. A learned potential proposes how the ions follow a strain or a field, and directions in which it slides are pinned. That can leave one cell's modulus a fifth too high. The moduli are Voigt's averages, an upper bound. Neighbours are counted within 0.4 Å of the sum of their covalent radii but not across four-membered rings, and their means are over the atoms. The mean bond length averages each kind of bond's median. The formation energy is from the elements' crystals and molecules, whose runs had their own cutoff and k-meshes, with no correction. The electrons' responses are plain r²SCAN's. The spectrum is our DFT code's, of independent electrons on a 2×2×2 mesh, with the empty bands raised by HSE06's shift. Tauc's line is fitted where α is 100,000 to 400,000 per cm. The index is at 1550 nm, from that spectrum alone. The index leaves out the defects' absorption, below the Tauc gap or under 0.25 eV in r²SCAN. From that cut up to the foot of the range of Tauc's fit, or to 0.2 eV above the cut if that is higher, ε₂ is capped by a curve of Tauc's form, (1 − cut/E)², which is scaled to meet the spectrum there, so that ε₂ falls to zero with no step. That shape is a choice. The cut, and the share of ε₂ that the cap keeps, are the whole glass's. A nearly gapless cell's index can be a fifth from the others'. In plain r²SCAN this cell's gap is 0.51 eV at Γ, but 0.40 eV on the spectrum's mesh, so a gap at Γ overstates its band gap.", "check_against_measurements": {"summary": "Against measurements on chalcogenide films and glasses, this method's mean error, and its root-mean-square error in a change, were: density 3% low and 4% (32 cases, and 1 with no value); Young's modulus 14% low and 20% (32 cases); index 7% high and 11% (18 cases); dielectric constant κ 4% high and 24% (8 cases, and 2 with no value); Tauc gap 22% low and 29% (27 cases). Over amorphous materials of all sorts, they were 1% high and 2% for 50 bond lengths, and 1% high and 13% for 53 coordination numbers. Between like materials the Tauc gap did no better than predicting no change. There were too few cases to judge dielectric constant κ. No formation energy or thermal conductivity was compared. The check didn't have the cap on the spectrum, or our DFT code's relaxation, spectra and levels, so the errors with those are untested.", "properties": {"density": {"bar": "met", "least_change_taken_as_resolved": "10%"}, "Young's modulus": {"bar": "missed, with an error in a change of 20%, against a bar of 13% and 44% for predicting no change", "least_change_taken_as_resolved": "22%"}, "refractive index": {"bar": "missed, with an error in a change of 11%, against a bar of 3.5% and 22% for predicting no change", "least_change_taken_as_resolved": "13%"}, "mean bond length": {"bar": "missed, with an error in a change of 2.7% among films, against a bar of 2% and 22% for predicting no change", "least_change_taken_as_resolved": "4%"}, "mean coordination number": {"bar": "missed, with an error in a change of 13% (15% among films), against a bar of 10% and 69% for predicting no change", "least_change_taken_as_resolved": "17%"}}, "failed": {"Tauc gap, between like materials": "an error in a change of 29%, against a bar of 9% and 24% for predicting no change"}}, "atoms_in_the_cell": {"Sb": 30, "Se": 7, "Te": 60}, "density_g_per_cm3": 5.818, "youngs_modulus_gpa": null, "mean_coordination": 2.639, "mean_bond_length_angstrom": 2.862, "formation_energy_ev_per_atom": 0.002, "refractive_index": 4.756, "tauc_gap_ev": 0.709, "bulk_modulus_gpa": null, "shear_modulus_gpa": null, "hse06_gap_between_levels_at_gamma_ev": 0.78, "failures": ["It gave no response to a field. As VASP had left it, its gap in r²SCAN is under 0.25 eV, which is too narrow for a finite field."], "structure_from_the_learned_potential": {"cubic_cell_side_angstrom": 14.844, "positions_angstrom": {"Sb": [[1.498, 8.641, 7.703], [3.133, 2.818, 8.114], [5.586, 9.014, 14.032], [5.387, 4.808, 11.155], [4.918, 0.483, 5.122], [14.214, 2.147, 3.023], [11.599, 5.843, 11.739], [12.908, 8.383, 8.769], [7.005, 5.344, 14.68], [0.495, 5.868, 4.695], [10.949, 1.964, 11.775], [13.17, 9.584, 12.71], [1.786, 9.006, 2.123], [0.26, 5.246, 0.685], [6.92, 12.26, 10.912], [12.145, 7.575, 4.513], [12.385, 11.888, 6.106], [0.126, 14.841, 9.235], [8.844, 4.182, 9.031], [5.268, 1.99, 0.943], [0.943, 2.802, 12.572], [2.266, 14.219, 1.802], [7.169, 1.735, 8.815], [9.367, 3.034, 2.219], [1.471, 11.994, 5.934], [9.07, 13.312, 1.614], [11.172, 0.315, 8.481], [8.857, 13.681, 5.616], [9.56, 9.269, 11.263], [2.293, 11.179, 13.634]], "Se": [[11.726, 10.574, 10.618], [6.69, 7.167, 12.578], [0.339, 14.464, 3.469], [1.147, 2.761, 1.175], [6.815, 3.69, 2.246], [4.921, 10.687, 11.397], [10.463, 12.592, 7.76]], "Te": [[11.931, 13.673, 2.14], [8.922, 4.996, 4.604], [9.543, 1.034, 14.596], [2.402, 6.15, 2.469], [7.019, 1.112, 13.193], [9.017, 1.616, 6.645], [0.368, 9.568, 4.848], [6.2, 11.57, 1.611], [2.782, 6.273, 6.683], [2.295, 14.132, 10.976], [5.67, 8.707, 9.591], [4.379, 2.121, 10.606], [8.755, 4.094, 11.859], [13.965, 5.941, 7.612], [5.632, 13.564, 13.404], [3.859, 12.707, 3.593], [12.121, 12.128, 14.224], [5.538, 13.75, 8.886], [3.482, 2.077, 3.266], [12.741, 14.323, 10.881], [7.705, 0.257, 3.276], [14.141, 7.14, 11.354], [8.317, 9.881, 0.286], [9.72, 11.382, 3.778], [6.339, 12.322, 6.536], [4.129, 4.081, 14.304], [12.591, 1.148, 0.504], [13.163, 3.54, 13.498], [6.251, 7.439, 1.543], [0.447, 11.167, 11.54], [0.285, 2.768, 9.784], [0.62, 11.886, 0.941], [11.481, 5.106, 6.093], [3.314, 10.81, 7.738], [8.033, 10.243, 8.879], [13.381, 0.15, 6.296], [2.692, 8.152, 10.402], [6.934, 10.304, 4.05], [10.804, 7.799, 13.684], [6.176, 5.892, 8.618], [9.067, 0.089, 10.53], [2.65, 5.427, 10.726], [12.088, 9.621, 2.249], [2.673, 0.23, 6.95], [0.814, 0.044, 13.181], [14.097, 8.362, 0.756], [14.383, 11.623, 8.108], [11.347, 0.586, 4.449], [5.009, 6.872, 5.124], [9.993, 5.046, 0.347], [9.487, 11.822, 13.404], [11.072, 9.307, 6.545], [10.381, 7.126, 9.433], [13.089, 5.035, 2.621], [0.855, 3.194, 5.407], [11.644, 3.276, 9.32], [9.659, 7.326, 3.259], [4.148, 9.359, 4.272], [2.58, 8.371, 14.098], [5.602, 3.053, 6.529]]}}, "structure_relaxed_by_dft": {"cubic_cell_side_angstrom": 15.016, "positions_angstrom": {"Sb": [[1.351, 9.032, 7.453], [3.119, 2.977, 8.282], [5.858, 9.079, 14.121], [5.007, 4.991, 11.265], [4.818, 0.832, 5.372], [14.169, 2.404, 2.905], [11.778, 5.831, 12.106], [12.784, 8.551, 9.109], [7.01, 5.376, 14.523], [0.839, 6.076, 4.657], [10.679, 2.185, 11.839], [13.069, 9.772, 13.058], [1.915, 8.988, 2.036], [0.488, 5.035, 0.421], [6.863, 12.194, 10.929], [12.446, 7.487, 5.041], [12.632, 11.778, 6.316], [0.241, 14.538, 9.342], [9.532, 4.28, 8.492], [4.952, 2.055, 0.931], [1.367, 2.849, 12.274], [2.173, 14.165, 1.882], [7.23, 1.293, 9.328], [9.107, 3.069, 2.578], [1.637, 12.38, 5.676], [9.277, 13.829, 1.688], [11.517, 0.164, 8.748], [9.053, 13.637, 5.843], [9.523, 9.357, 11.531], [2.314, 11.302, 13.77]], "Se": [[11.689, 10.714, 10.882], [6.977, 7.291, 12.61], [0.345, 14.771, 3.509], [1.13, 2.644, 1.262], [6.606, 3.822, 2.098], [4.693, 10.918, 11.314], [10.661, 12.676, 7.911]], "Te": [[12.1, 14.111, 2.316], [8.806, 5.042, 4.664], [9.753, 1.237, 14.813], [2.609, 6.207, 2.437], [6.785, 0.955, 13.947], [9.127, 1.684, 7.179], [0.32, 10.004, 4.726], [6.377, 11.937, 1.422], [2.959, 6.524, 6.626], [2.429, 14.013, 11.123], [5.407, 8.585, 9.627], [4.258, 2.23, 10.801], [8.429, 3.836, 11.187], [14.162, 6.449, 7.593], [5.551, 13.481, 14.081], [3.777, 12.803, 3.817], [12.269, 12.422, 14.468], [5.907, 13.796, 8.726], [3.601, 3.058, 3.966], [13.103, 14.358, 11.073], [7.833, 0.512, 3.447], [14.122, 7.296, 11.66], [8.488, 10.313, 0.316], [9.87, 11.759, 3.873], [6.665, 12.036, 6.24], [3.785, 4.079, 14.454], [12.648, 1.326, 0.393], [13.723, 3.54, 13.462], [6.315, 7.379, 1.355], [0.257, 11.137, 11.885], [0.356, 2.359, 9.606], [0.646, 11.913, 0.979], [11.342, 4.928, 5.809], [3.297, 11.15, 7.602], [8.093, 10.263, 9.227], [13.586, 0.008, 6.487], [2.557, 8.4, 10.328], [7.212, 10.287, 3.986], [10.861, 7.488, 14.277], [6.023, 5.916, 8.75], [9.422, 14.812, 10.92], [2.302, 5.665, 10.605], [12.337, 9.693, 2.266], [2.696, 0.394, 7.152], [1.261, 0.198, 13.268], [14.324, 8.45, 0.714], [14.399, 11.213, 8.438], [11.492, 0.608, 4.719], [5.265, 6.994, 5.219], [9.835, 4.955, 14.973], [9.645, 12.231, 13.624], [11.031, 9.289, 6.747], [10.267, 7.12, 9.872], [13.414, 5.171, 2.314], [1.127, 3.233, 5.194], [12.008, 3.346, 9.464], [10.457, 7.791, 2.937], [4.44, 9.404, 4.117], [2.752, 8.519, 14.229], [5.855, 2.873, 7.082]]}}, "structure_as_vasp_had_left_it": {"cubic_cell_side_angstrom": 14.985, "positions_angstrom": {"Sb": [[1.517, 8.723, 7.615], [3.07, 2.818, 8.29], [5.735, 9.053, 14.038], [5.211, 4.87, 11.238], [4.819, 0.521, 5.409], [14.159, 2.215, 2.906], [11.791, 5.887, 12.093], [13.007, 8.45, 8.964], [7.038, 5.413, 14.649], [0.729, 5.883, 4.606], [10.758, 2.142, 11.866], [13.177, 9.723, 12.951], [1.786, 9.027, 2.155], [0.397, 5.069, 0.481], [6.928, 12.173, 10.899], [12.418, 7.633, 4.838], [12.551, 12.114, 6.33], [0.018, 14.648, 9.296], [9.48, 4.37, 8.571], [5.105, 2.16, 0.934], [1.231, 2.808, 12.388], [2.137, 14.164, 1.914], [7.112, 1.401, 9.257], [9.314, 3.355, 2.402], [1.561, 12.158, 5.775], [9.138, 13.738, 1.634], [11.294, 0.25, 8.746], [8.867, 13.779, 5.665], [9.652, 9.418, 11.472], [2.381, 11.247, 13.691]], "Se": [[11.835, 10.711, 10.805], [6.92, 7.224, 12.603], [0.2, 14.601, 3.5], [1.11, 2.639, 1.207], [6.707, 3.858, 2.215], [4.761, 10.863, 11.239], [10.567, 12.745, 7.928]], "Te": [[11.961, 14.009, 2.333], [8.943, 5.32, 4.511], [9.699, 1.196, 14.831], [2.552, 6.176, 2.449], [6.793, 0.965, 13.851], [9.067, 1.798, 7.121], [0.336, 9.766, 4.777], [6.282, 11.891, 1.381], [2.922, 6.349, 6.635], [2.289, 14.052, 11.029], [5.63, 8.576, 9.567], [4.269, 2.129, 10.825], [8.529, 3.955, 11.313], [14.054, 6.113, 7.619], [5.496, 13.474, 14.012], [3.743, 12.713, 3.756], [12.278, 12.297, 14.469], [5.813, 13.829, 8.82], [3.336, 2.281, 3.663], [12.935, 14.439, 11.142], [7.733, 0.454, 3.402], [14.229, 7.232, 11.662], [8.426, 10.199, 0.273], [9.782, 11.723, 3.893], [6.552, 12.085, 6.188], [3.947, 4.187, 14.42], [12.599, 1.179, 0.446], [13.584, 3.524, 13.493], [6.28, 7.5, 1.417], [0.407, 11.141, 11.705], [0.297, 2.52, 9.706], [0.654, 11.871, 0.901], [11.431, 5.124, 5.933], [3.378, 10.868, 7.579], [8.148, 10.302, 9.095], [13.401, 0.285, 6.522], [2.726, 8.255, 10.332], [7.136, 10.294, 4.002], [10.922, 7.872, 14.02], [6.175, 5.866, 8.679], [9.222, 14.887, 10.927], [2.491, 5.525, 10.604], [12.295, 9.753, 2.289], [2.634, 0.182, 7.225], [1.079, 0.098, 13.23], [14.227, 8.418, 0.769], [14.579, 11.557, 8.209], [11.353, 0.746, 4.615], [5.256, 7.067, 5.374], [9.885, 5.088, 0.135], [9.644, 12.091, 13.562], [11.216, 9.41, 6.728], [10.495, 7.191, 9.736], [13.377, 5.108, 2.476], [1.139, 3.071, 5.245], [11.976, 3.368, 9.501], [10.306, 7.763, 2.977], [4.342, 9.379, 4.125], [2.73, 8.469, 14.2], [5.702, 2.827, 6.906]]}}, "notes_on_the_results": {"why_null": "Values of youngs_modulus_gpa, bulk_modulus_gpa and shear_modulus_gpa that aren't known to be sound are left out."}, "run_times": ["melt and quench on a learned NEP in LAMMPS, and an anneal on PET-MAD-S 1.6, 6 runs (97 to 103 atoms): 1,046 to 1,377 s each on 4 vCPUs (AMD EPYC).", "r²SCAN+rVV10 relaxation in our DFT code, 6 runs (97 to 103 atoms): 88 to 393 s each on 8 vCPUs (AMD EPYC, Intel Xeon).", "r²SCAN optical spectrum and HSE06 levels in our DFT code, 6 runs (97 to 103 atoms): 137 to 374 s each on 16 vCPUs (AMD EPYC, Intel Xeon)."]}